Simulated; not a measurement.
{"formula": "LiCoO2", "space_group": "R-3m", "property": "the elastic constants, and the bulk, shear and Young's moduli", "method": {"name": "small strains, starting from the crystal as relaxed in RPBE", "program": "our DFT code", "run_in": "RPBE", "as_run": ["Our DFT code strained the relaxed crystal, in RPBE."], "by_quantity": ["bulk modulus: RPBE, Hill's mean"], "in_general": "The cell is strained slightly along each independent direction, its atoms are relaxed, and the elastic constants are read from the stresses, in the ground state's own method and magnetic order. The moduli are Hill's means for a dense polycrystal at 0 K. They say how a perfect crystal gives at first, and nothing of when it yields or breaks. Our DFT code, VASP or ABINIT gives the forces and stresses, and our own scripts fit the constants to them. Outside our DFT code they also relax the atoms, and they correct VASP's stress for its cutoff."}, "notes": ["Our DFT code strained the relaxed crystal, in RPBE."], "values": {"bulk_modulus_in_GPa": 136, "shear_modulus_in_GPa": 78, "Young's_modulus_in_GPa": 196}, "structure": {"cell": {"a": 2.875, "c": 14.234}, "sites": [["Li", "3a", 0, 0, 0], ["Co", "3b", 0, 0, 0.5], ["O", "6c", 0, 0, 0.2386]], "relaxed_in": "RPBE", "starting_structure": "a measured one from the Crystallography Open Database"}, "notes_on_the_results": {"notes": ["Elastic constants in GPa (atoms relaxed under strains of about 1%, x along a and y in the plane of a and b): C₁₁ = 325, C₁₂ = 91.2, C₁₃ = 56.6, C₃₃ = 208, C₄₄ = 46.3, C₁₄ = −8.1.", "A polycrystal, by Hill's mean: bulk modulus 136 GPa, shear modulus 77.6 GPa, Young's modulus 196 GPa, Poisson's ratio 0.26."]}, "run_times": {"this_calculation": ["Our DFT code, RPBE relaxation in a fixed cell for the elastic constants, 4 runs (4 atoms, 500 k-points): from 5 s (4 steps) to 6 s (5 steps) on 4 vCPUs (Intel Xeon), summing to 21 s."]}}